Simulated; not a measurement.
{"formula": "CuCoS4", "space_group": "P2_1/c", "property": "band gap", "method": {"name": "HSE06, without phonons or spin–orbit coupling", "program": "dft", "known_error": "In our tests HSE06 left no gap in two magnets that are measured to have one of about 1 eV or more."}, "notes": ["The calculation keeps the crystal's symmetry, so it could miss a gap that needs orbitals or charges to order, or atoms to pair.", "The remaining notes are on the crystal's structure and ground state.", "Without a U, r²SCAN can turn an insulating sulfide or selenide with moments into a metal, as r²SCAN did GaV₄S₈ in our tests, though most such metals had no gap in HSE06 either.", "r²SCAN can give a metal moments that are too large, or that the real one lacks, and can choose the wrong order."], "caution": "The crystal's structure or ground state is in some doubt; see the notes after the results.", "values": {"band_gap_eV": 0.0, "sizes_of_the_largest_moments_within_atomic_spheres_μB": {"Co": 0.87, "Cu": 0.15}}, "structure": {"cell": {"a": 5.747, "b": 5.586, "c": 5.602, "beta": 91.03}, "sites": [["Cu", "2a", 0, 0, 0], ["Co", "2d", 0.5, 0, 0.5], ["S", "4e", 0.1129, 0.0987, 0.3998], ["S", "4e", 0.4083, 0.6153, 0.3843]], "relaxed_in": "r²SCAN", "starting_structure": "a calculated one from the Materials Project"}, "ground_state": {"method": "r²SCAN", "program": "dft", "energy_above_hull_meV_per_atom": 35, "band_gap_eV": 0.0, "magnetic_order": "ferromagnetic", "kind_of_order_is_decided_in_this_method": false}, "notes_on_the_results": {"notes": ["Neither spin has a gap at the Fermi level in HSE06.", "The remaining notes are on the crystal's structure and ground state.", "The magnetic order is undecided, since the lowest states are too close to rank with confidence."]}, "run_times": {"this_property": ["HSE06 single point with band energies, 2 runs (12 atoms, 90 k-points, bands at 10 k-points, spin-polarised): 5.3 to 11 min each on 16 vCPUs (AMD EPYC).", "PBEsol+U single point, 2 runs (12 atoms, 3×3×3 k-mesh, spin-polarised): 5 to 6 s each on 4 vCPUs.", "PBEsol+U search for the lowest filling of the orbitals (12 atoms, 3×3×3 k-mesh, spin-polarised, light settings): 46 s on 4 vCPUs (AMD EPYC 9R45).", "Together these used 4.4 vCPU-hours."]}}